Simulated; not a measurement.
{"formula": "YPd2O4", "space_group": "I4_1/a", "property": "orbital make-up of the electronic states", "method": {"name": "r²SCAN, with Löwdin's projections of the states", "program": "our DFT code", "known_error": "In our tests on 61 crystals, our DFT code and VASP agreed within 0.05 eV on a centre and 1 point on a share nine times in ten, but another choice of orbitals often changes a share by 10 to 60% of itself, and typically moves a centre by 0.1 eV, or by 0.3 for an early metal's d and 0.7 for a metal's p."}, "notes": ["Our DFT code projects the states on free atoms' orbitals, made orthogonal by Löwdin's method, and our own script averages over energy, so counts and shares are approximate.", "A shell's centre is the mean energy of the middle 80% of its filled states, over all its element's atoms, and its marks are the means around their 10% and 90% points. Its count includes its share of the bonds, so a formally empty shell has one too.", "What a shell has below the lowest energy that is counted, as in the 2s bands of N, O and F, is left out, so its count can be short.", "Energies are from the Fermi level, and states are counted down to −12 eV. A shell may have gaps between its marks, so its centre is a mean and needn't be a level. Weight in a distant band can pull a mark far out, and the centre too.", "Densities of states are of both spins, and are converged to about 5%, except beside narrow peaks and in dips. Those at the Fermi level are averaged over about 0.1 eV, so beside a steep edge they take in its tail.", "The rest of the states lies in shells that aren't named, such as most elements' outer s, or in no orbital, as between the atoms. Most metals' empty p shells aren't projected on, so their neighbours' counts and shares take in part of that weight.", "The d shell of Y is wide enough to take in part of the neighbours' states, so its weight in the filled states and at the Fermi level can be too high."], "structure": {"origin_choice": 2, "cell": {"a": 5.746, "c": 10.009}, "sites": [["Y", "4a", 0, 0.25, 0.125], ["Pd", "8d", 0, 0, 0.5], ["O", "16f", 0.1557, 0.0596, 0.3229]], "relaxed_in": "r²SCAN", "starting_structure": "a calculated one from the Materials Project"}, "values": {"filled_shells": {"Y 4d": {"electrons_per_atom": 1.1, "centre_eV": -3.67, "lower_mark_eV": -5.9, "upper_mark_eV": -1.0}, "Pd 4d": {"electrons_per_atom": 8.4, "centre_eV": -2.82, "lower_mark_eV": -5.7, "upper_mark_eV": -0.6}, "O 2p": {"electrons_per_atom": 4.9, "centre_eV": -3.32, "lower_mark_eV": -5.8, "upper_mark_eV": -0.8}}, "states_at_the_fermi_level_per_eV_per_atom": 0.34, "mean_states_per_eV_per_atom_in_ranges_from_the_fermi_level": {"−1.5 to 0 eV": 1.02, "−0.3 to 0 eV": 0.63, "0 to 0.3 eV": 0.2, "0 to 1.5 eV": 0.095}, "shares_at_the_fermi_level_percent": {"Pd 4d": 54, "O 2p": 39, "Y 4d": 1, "the rest": 6}, "states_at_the_fermi_level_per_eV_per_atom_of_its_element": {"Y 4d": 0.03, "Pd 4d": 0.65, "O 2p": 0.23}}, "ground_state": {"method": "r²SCAN", "program": "our DFT code", "energy_above_hull_meV_per_atom": 0, "magnetic_order": "none"}, "notes_on_the_results": {"notes": ["Within 1.5 eV of the Fermi level the density of states, per eV and atom and averaged over about 0.1 eV, is highest (1.45) at −1.05 eV. It stays above half of that from −1.93 to −0.68 eV. Within 1.5 eV of the Fermi level it is lowest (0.000) at +1.20 eV."]}, "run_times": {"this_property": ["Our DFT code, r²SCAN single point with density of states (14 atoms, 7×7×7 k-mesh, 13×13×13 k-mesh for the density of states): 20 s on 16 vCPUs (AMD EPYC)."]}}